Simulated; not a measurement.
{"material": "amorphous SiO₂/largely crystalline HfO₂ with an oxide layer of 50% Dy and 50% La", "family": "dipole layers between amorphous silica and largely crystalline hafnia", "design": {"dopant": "La", "codopant": "Dy", "share": 50}, "added_cations_1e14_per_cm2": {"Dy": 3.63, "La": 3.63}, "method": "Learned potentials made this structure. NEP89 quenched the two films, and PET-MAD relaxed them, and then, with every mass set to 25 u, melted the middle of the stack at 5000 K, held it at 3200 K for 4.5 ps, cooled it to 1400 K in 9 ps and then to 100 K, and relaxed it. r²SCAN in our DFT code at 500 eV (PAW, Γ point, dipole correction) then relaxed it for up to 12 steps, towards 0.12 eV/Å. Atoms tagged 0 stayed where the potentials put them, and those tagged 2 moved as one body. The undoped stacks' and crystalline oxides' values were calculated beforehand in our DFT code, with the same PAW files. A threshold shift is the vacuum step of a blank, which is the same stack with a layer of HfO₂, less this stack's. The learned potential is poor for open 4f shells, so it melted Y in place of Dy, and only the DFT relaxation tells the two apart. There Dy is trivalent, with its 4f electrons held in the core, so their levels are left out of the gap.", "check_against_measurements": "This method missed its check: for six elements, differences between mean shifts were 0.32 V off, where 0.25 was allowed and predicting no change gives 0.44. That supports a large change's direction, and not its size. The other quantities are unchecked. Measured with Dy alone, in other stacks: about −0.25 V from a 1 nm cap, of which an unknown share reached the interface (Van Elshocht et al., Journal of Vacuum Science and Technology B 27, 209, 2009).", "limits": "There is no silicon channel, gate metal or fixed charge, and the layer was put at the interface by hand. The potentials have no explicit long-range electrostatics. PET-MAD's energies favour large dipoles more than r²SCAN's do, so it probably exaggerates differences between layers. The slab's free faces can set its gap. The melt's height is fixed by an assumed volume for each oxide, which the added thickness mostly repeats.", "note": "This is one small glass. Its step scatters from glass to glass by 0.6 to 1.2 V, depending on the layer, so only the mean of many is a prediction. A state's shares are as our DFT code divides it among the atoms, and another division would give other shares.", "caution": "Some of these results are doubtful; see the notes after them.", "zero_of_the_shifts": "The blank only adds HfO₂ to HfO₂, which should shift nothing, yet its vacuum step lies 0.26 ± 0.05 V from that of the stack with no layer, for an unknown cause. So the zero of these shifts is unsure by about that much, and those from the blank were mostly more negative than the measured ones.", "threshold_shift_of_all_cells_V": {"mean": -0.479, "standard_error": 0.073, "cells": 128, "mean_from_the_stack_with_no_layer": -0.215}, "r2SCAN": {"vacuum_step_hafnia_less_silica_eV": -1.391, "slab_gap_eV": 4.387, "highest_filled_state_shares": {"Si": 0.0, "O": 0.95, "Hf": 0.04, "Dy": 0.0, "La": 0.0}, "lowest_empty_state_shares": {"Si": 0.01, "O": 0.43, "Hf": 0.45, "Dy": 0.02, "La": 0.09}, "threshold_shift_V": -0.236, "largest_force_left_eV_per_angstrom": 0.047, "dopants": {"Dy": {"effective_coordination_number": 4.95, "oxygen_bond_angstrom": 2.239, "share_of_its_oxygens_on_Si": 0.74, "share_of_its_oxygens_on_Hf": 0.32}, "La": {"effective_coordination_number": 6.22, "oxygen_bond_angstrom": 2.52, "share_of_its_oxygens_on_Si": 0.65, "share_of_its_oxygens_on_Hf": 0.35}}, "Si_O_Si_bridges": 38, "oxygens_on_one_Si": 20, "O_O_bonds": 0}, "structure_from_the_learned_potentials": {"cell_angstrom": [10.5, 10.5, 29.0], "elements": "Si Si O O Si O O Si O Si Si Si O O O O Si Si O O O O Si O O O O O Si O Si O O O O O Si O Si O Si O O O O O O O O O Si O Si Si Si Si O Si O O O O O Si Si O O O O O O Si O O O O O O Hf O O O O O Hf O O Hf O Hf O O Hf O O O Hf Hf O Hf Hf O O Hf O O O O Hf Hf O Hf Hf Hf O O O O Hf O O O O O O O Hf O Hf Hf O O Hf O O O O Hf Hf Hf O Hf O O O O O O Dy La O O O O O Dy O O Dy La La La O Dy", "tags": "10011110111001011101001010100101101010011100011111101000111000010011101011221221211222222111112112122221121222212121111222111111212221212121112211111111111111111111", "positions_angstrom": [[7.584, 4.702, 15.016], [10.06, 7.42, 6.154], [2.42, 7.739, 7.293], [3.764, 8.11, 9.601], [10.435, 0.177, 16.204], [0.485, 3.506, 9.203], [6.279, 5.692, 10.028], [6.4, 3.985, 6.701], [6.074, 10.426, 10.872], [2.029, 1.414, 12.04], [7.989, 2.365, 11.108], [7.18, 6.887, 5.848], [9.618, 8.591, 7.206], [3.275, 2.288, 12.533], [2.889, 2.609, 8.217], [0.953, 9.555, 9.967], [10.2, 4.226, 10.413], [7.437, 4.685, 9.465], [6.654, 5.325, 5.758], [2.146, 7.913, 11.634], [2.307, 5.9, 5.497], [6.117, 7.909, 5.117], [5.038, 5.015, 10.91], [0.992, 3.598, 6.691], [4.182, 4.149, 9.851], [8.722, 7.001, 5.288], [3.164, 5.786, 14.81], [6.251, 1.048, 8.265], [8.091, 9.01, 7.571], [5.421, 4.326, 12.286], [3.432, 8.661, 8.143], [2.05, 1.31, 10.388], [1.817, 10.332, 12.435], [0.709, 1.144, 8.138], [9.419, 3.077, 11.338], [4.889, 4.062, 7.27], [1.084, 9.14, 11.554], [2.571, 5.163, 7.971], [4.986, 8.916, 5.742], [0.849, 6.856, 14.115], [1.652, 0.274, 9.164], [9.878, 9.882, 14.899], [0.806, 8.001, 5.25], [0.138, 6.085, 6.915], [6.625, 2.439, 6.12], [1.016, 3.985, 15.795], [8.222, 1.119, 10.119], [10.147, 8.784, 12.113], [0.792, 2.148, 12.864], [8.948, 5.12, 9.836], [3.662, 7.732, 11.148], [2.778, 10.134, 8.136], [2.279, 7.239, 14.832], [1.266, 2.675, 8.026], [3.678, 4.028, 8.337], [6.469, 0.862, 6.64], [4.017, 6.19, 11.452], [5.954, 9.643, 12.343], [7.01, 3.342, 10.302], [7.447, 4.266, 7.9], [7.717, 10.283, 6.584], [4.834, 8.659, 7.349], [3.55, 8.438, 5.056], [6.974, 0.253, 9.554], [1.484, 5.181, 6.746], [7.299, 7.582, 7.334], [0.643, 5.014, 11.413], [7.692, 9.395, 9.068], [1.504, 0.648, 16.327], [5.354, 0.035, 5.715], [4.834, 8.477, 11.982], [2.321, 7.546, 5.678], [2.556, 9.732, 18.337], [10.388, 0.764, 19.94], [3.723, 4.352, 23.893], [6.168, 7.846, 23.941], [5.166, 0.86, 20.097], [6.488, 6.094, 22.129], [7.604, 0.846, 22.409], [7.851, 4.513, 16.63], [3.767, 6.091, 21.932], [9.584, 1.602, 15.965], [2.7, 7.83, 20.223], [9.021, 9.594, 21.932], [7.605, 4.345, 22.415], [8.975, 7.847, 23.889], [3.722, 0.847, 23.884], [2.356, 7.843, 22.41], [6.163, 0.842, 23.934], [1.257, 4.309, 18.844], [5.155, 9.993, 17.92], [0.104, 2.65, 18.225], [9.093, 9.522, 19.743], [5.38, 2.631, 18.153], [8.969, 0.848, 23.885], [7.652, 9.596, 18.259], [1.396, 0.91, 18.542], [10.269, 6.094, 23.518], [10.238, 7.831, 19.511], [2.356, 4.346, 22.415], [5.021, 9.592, 23.512], [6.486, 2.596, 22.126], [1.241, 9.595, 22.131], [6.658, 4.365, 18.488], [2.677, 4.32, 20.334], [6.167, 4.341, 23.944], [1.972, 8.001, 16.216], [9.015, 2.6, 21.932], [5.018, 6.093, 23.52], [2.353, 0.846, 22.413], [3.766, 2.602, 21.934], [9.069, 6.139, 19.764], [7.608, 7.844, 22.414], [4.06, 2.633, 19.864], [1.237, 6.094, 22.123], [7.85, 0.824, 20.258], [7.538, 6.333, 18.422], [7.915, 7.905, 20.362], [9.243, 2.54, 19.874], [8.973, 4.352, 23.89], [3.769, 9.592, 21.928], [1.236, 2.595, 22.123], [2.633, 0.912, 20.238], [5.74, 7.956, 16.07], [2.504, 5.842, 18.304], [10.394, 4.305, 20.279], [9.767, 3.618, 16.557], [8.857, 3.714, 14.535], [10.268, 9.594, 23.52], [4.006, 6.018, 19.71], [0.918, 7.842, 23.94], [0.912, 0.846, 23.942], [5.018, 2.595, 23.519], [5.203, 4.35, 20.079], [0.916, 4.342, 23.94], [7.872, 4.346, 20.183], [3.725, 7.845, 23.883], [3.956, 9.595, 19.766], [10.267, 2.595, 23.517], [6.374, 7.983, 17.907], [5.086, 5.52, 17.855], [6.532, 0.9, 18.641], [6.492, 9.593, 22.121], [9.015, 6.096, 21.932], [4.247, 1.97, 15.351], [7.836, 6.201, 14.432], [7.501, 1.91, 12.588], [7.92, 2.513, 18.319], [1.466, 7.805, 18.248], [3.815, 3.908, 16.372], [5.067, 7.822, 19.432], [10.304, 10.022, 17.723], [5.328, 0.12, 13.473], [7.17, 8.755, 12.985], [10.186, 5.344, 17.977], [9.245, 8.007, 13.802], [6.023, 4.276, 14.832], [3.416, 8.242, 14.213], [5.271, 2.383, 13.397], [3.782, 10.118, 15.666], [1.485, 4.55, 13.399], [5.422, 6.842, 14.023], [2.638, 2.703, 18.314], [9.402, 1.644, 13.727]]}, "structure_after_r2SCAN": {"cell_angstrom": [10.5, 10.5, 29.0], "elements": "Si Si O O Si O O Si O Si Si Si O O O O Si Si O O O O Si O O O O O Si O Si O O O O O Si O Si O Si O O O O O O O O O Si O Si Si Si Si O Si O O O O O Si Si O O O O O O Si O O O O O O Hf O O O O O Hf O O Hf O Hf O O Hf O O O Hf Hf O Hf Hf O O Hf O O O O Hf Hf O Hf Hf Hf O O O O Hf O O O O O O O Hf O Hf Hf O O Hf O O O O Hf Hf Hf O Hf O O O O O O Dy La O O O O O Dy O O Dy La La La O Dy", "tags": "10011110111001011101001010100101101010011100011111101000111000010011101011221221211222222111112112122221121222212121111222111111212221212121112211111111111111111111", "positions_angstrom": [[7.831, 4.574, 14.804], [10.06, 7.42, 6.154], [2.42, 7.739, 7.293], [3.788, 8.094, 9.58], [10.699, 0.063, 16.09], [0.515, 3.532, 9.194], [6.292, 5.684, 9.991], [6.4, 3.985, 6.701], [6.144, 10.478, 10.857], [2.158, 1.428, 11.991], [8.082, 2.346, 11.063], [7.18, 6.887, 5.848], [9.618, 8.591, 7.206], [3.358, 2.367, 12.487], [2.889, 2.609, 8.217], [1.014, 9.582, 9.979], [10.235, 4.251, 10.404], [7.465, 4.679, 9.462], [6.654, 5.325, 5.758], [2.224, 7.929, 11.624], [2.307, 5.9, 5.497], [6.117, 7.909, 5.117], [5.06, 5.009, 10.876], [0.992, 3.598, 6.691], [4.202, 4.118, 9.845], [8.722, 7.001, 5.288], [3.331, 5.709, 14.679], [6.251, 1.048, 8.265], [8.091, 9.01, 7.571], [5.488, 4.362, 12.258], [3.432, 8.661, 8.143], [2.117, 1.341, 10.35], [2.096, 10.34, 12.387], [0.709, 1.144, 8.138], [9.497, 3.063, 11.297], [4.889, 4.062, 7.27], [1.227, 9.201, 11.557], [2.571, 5.163, 7.971], [4.986, 8.916, 5.742], [1.024, 6.813, 14.01], [1.678, 0.296, 9.153], [10.05, 9.722, 14.866], [0.806, 8.001, 5.25], [0.138, 6.085, 6.915], [6.625, 2.439, 6.12], [1.218, 3.916, 15.723], [8.296, 1.137, 10.024], [10.282, 9.004, 12.174], [0.872, 2.064, 12.794], [8.967, 5.134, 9.838], [3.732, 7.722, 11.126], [2.778, 10.134, 8.136], [2.485, 7.173, 14.673], [1.266, 2.675, 8.026], [3.678, 4.028, 8.337], [6.469, 0.862, 6.64], [4.032, 6.167, 11.412], [6.082, 9.592, 12.268], [7.065, 3.337, 10.316], [7.447, 4.266, 7.9], [7.717, 10.283, 6.584], [4.834, 8.659, 7.349], [3.55, 8.438, 5.056], [7.021, 0.272, 9.524], [1.484, 5.181, 6.746], [7.299, 7.582, 7.334], [0.665, 5.046, 11.408], [7.707, 9.389, 9.068], [1.755, 0.576, 16.131], [5.354, 0.035, 5.715], [5.012, 8.405, 11.85], [2.321, 7.546, 5.678], [2.974, 9.74, 18.093], [10.773, 0.74, 19.76], [4.106, 4.34, 23.667], [6.551, 7.834, 23.715], [5.552, 0.842, 19.882], [6.87, 6.082, 21.903], [7.987, 0.834, 22.183], [8.11, 4.524, 16.419], [4.15, 6.079, 21.706], [9.814, 1.463, 15.861], [3.068, 7.846, 20.011], [9.404, 9.582, 21.706], [7.988, 4.333, 22.189], [9.358, 7.834, 23.664], [4.104, 0.835, 23.658], [2.739, 7.831, 22.184], [6.546, 0.83, 23.708], [1.571, 4.297, 18.605], [5.565, 9.949, 17.732], [0.46, 2.59, 18.048], [9.469, 9.5, 19.524], [5.749, 2.6, 17.958], [9.352, 0.836, 23.659], [8.058, 9.61, 18.011], [1.76, 0.895, 18.352], [10.652, 6.082, 23.292], [10.587, 7.777, 19.349], [2.739, 4.333, 22.189], [5.404, 9.58, 23.286], [6.869, 2.584, 21.9], [1.624, 9.583, 21.905], [6.983, 4.359, 18.286], [3.029, 4.299, 20.09], [6.55, 4.329, 23.718], [2.229, 7.994, 16.03], [9.398, 2.587, 21.706], [5.401, 6.081, 23.294], [2.736, 0.834, 22.187], [4.149, 2.59, 21.708], [9.388, 6.116, 19.539], [7.991, 7.832, 22.188], [4.428, 2.619, 19.643], [1.62, 6.082, 21.897], [8.224, 0.825, 20.022], [7.808, 6.317, 18.242], [8.247, 7.92, 20.123], [9.615, 2.525, 19.669], [9.356, 4.34, 23.664], [4.152, 9.58, 21.702], [1.619, 2.583, 21.897], [3.016, 0.891, 20.016], [6.104, 7.87, 15.877], [2.766, 5.868, 18.108], [10.781, 4.266, 20.09], [9.954, 3.498, 16.436], [9.088, 3.541, 14.396], [10.651, 9.581, 23.294], [4.328, 5.99, 19.47], [1.301, 7.83, 23.714], [1.295, 0.834, 23.716], [5.401, 2.582, 23.293], [5.563, 4.34, 19.891], [1.299, 4.33, 23.714], [8.231, 4.313, 19.968], [4.108, 7.833, 23.657], [4.351, 9.577, 19.545], [10.65, 2.583, 23.291], [6.743, 8.03, 17.696], [5.328, 5.402, 17.65], [6.909, 0.893, 18.417], [6.875, 9.581, 21.895], [9.398, 6.084, 21.706], [4.486, 1.887, 15.215], [8.058, 6.038, 14.136], [7.617, 1.831, 12.53], [8.321, 2.536, 18.068], [1.808, 7.857, 18.091], [4.099, 3.858, 16.192], [5.404, 7.778, 19.181], [10.686, 9.904, 17.614], [5.426, 0.043, 13.397], [7.325, 8.734, 12.885], [10.388, 5.26, 17.82], [9.406, 7.921, 13.713], [6.279, 4.109, 14.679], [3.651, 8.125, 14.029], [5.413, 2.326, 13.271], [4.015, 10.041, 15.491], [1.573, 4.45, 13.356], [5.629, 6.718, 13.842], [2.983, 2.679, 18.106], [9.527, 1.427, 13.63]]}, "notes_on_the_results": {"known_limit": "Where our DFT code holds a lanthanide's 4f shell in the core, it uses pslibrary's PAW files with an added f projector. That projector was set by agreement with VASP, so a repeat in VASP isn't wholly independent. "}, "run_times": ["melt and quench of 2 cells with the learned potential PET-MAD, 64 runs (164 atoms): 2,774 to 5,912 s each on 4 vCPUs (AMD EPYC, Intel Xeon).", "r²SCAN relaxation in our DFT code, 128 runs (164 atoms): 111 to 2,070 s each on 16 vCPUs (AMD EPYC, Intel Xeon).", "HSE06 single point in our DFT code, 4 runs (164 atoms): 469 to 1,177 s each on 16 vCPUs (AMD EPYC, Intel Xeon)."]}